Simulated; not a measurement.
{"material": "amorphous Mg₀.₆Sc₀.₄O₁.₂ on GaN", "family": "amorphous insulators on GaN and silicon carbide", "design": {"channel": "GaN", "host": "Mg", "guest": "Sc", "share": 0.4, "nitrogen": 0}, "what": "one cell of amorphous Mg₀.₆Sc₀.₄O₁.₂", "formula": "Mg33Sc22O66", "method": "Quenched from the melt with the learned potential PET-MAD, which also gave the vibrations, and relaxed with its cell in r²SCAN (our DFT code). The gap with vibrations is from one snapshot, so its difference from the gap at rest is noisy. A gap is at Γ. It passes over one filled level for every 20 anions, and up to as many empty ones that are spread over fewer than ten atoms. The optical permittivity is from r²SCAN in VASP.", "check_against_measurements": {"summary": "Barriers for holes were compared with 18 photoemission values from three groups, mostly of simple oxides on GaN. A change of insulator within one group's values was 0.63 eV off, against 1.03 eV for predicting no change, but among the metal oxides alone it was hardly better than predicting no change. Barriers for electrons failed the same check (1.6 eV off, no better than no change), and oxynitrides, the interface's own dipole and the other properties are unchecked.", "properties": {"barrier for holes": {"bar": "missed, with an error in a change of 0.63 eV, where 0.5 was allowed and predicting no change gives 1.03", "least_change_taken_as_resolved": "0.65 eV"}}, "failed": {"barrier for electrons": "an error in a change of 1.63 eV, against a bar of 0.50 and 1.60 for predicting no change"}}, "known_limit": "Against 12 measured cases on GaN and SiC, ten of this method's conduction edges were within about 0.8 eV, as often high as low. MgO's was about 3 eV too low, and that of an oxide of Al and Ti 1.5 eV too high. So a change in the barrier for electrons between insulators was no better than predicting none.", "caveats": ["By our own rule, a cell is partly crystallised if its cations' strongest Bragg peak is over half a perfect crystal's. Glassy ones have 0.15 to 0.4 of it, and some lie between.", "The hybrid's gaps of these glasses can miss those of real films by about 2 eV either way. Silica's is 9.9 eV against a measured 8.9 (Afanas'ev and Stesmans, 2000), and MgO's barriers on GaN are 2.3 eV for holes and 0.1 for electrons, against a measured 1.2 and 2.8 (Supardan and colleagues, 2019)."], "quench_ps": 13.8, "partly_crystallised": false, "density_g_cm3": 3.27, "optical_permittivity_zz": 3.423, "gap_ev": {"r2scan": 4.108, "hse06": 5.105, "dielectric_dependent_pbe0": 6.233, "dielectric_dependent_pbe0_with_vibrations": 5.781}, "cations": {"Mg": {"anions_around": 4.879, "median_bond_angstrom": 2.043}, "Sc": {"anions_around": 5.727, "median_bond_angstrom": 2.102}}, "largest_force_left_ev_angstrom": 0.293, "structure_from_learned_potential": {"lattice_angstrom": [[11.407, 0.0, 0.0], [0.0, 11.407, 0.0], [0.0, 0.0, 11.407]], "sites_fractional": [["Sc", 0.165, 0.8633, 0.9864], ["Mg", 0.8008, 0.2615, 0.6173], ["Sc", 0.3273, 0.6066, 0.5542], ["Mg", 0.0163, 0.639, 0.9852], ["Sc", 0.4147, 0.3367, 0.4941], ["O", 0.9264, 0.6039, 0.3966], ["O", 0.4821, 0.8544, 0.2004], ["O", 0.0742, 0.5901, 0.8406], ["Sc", 0.5761, 0.6713, 0.5122], ["Mg", 0.0835, 0.2568, 0.2423], ["O", 0.553, 0.4076, 0.0687], ["Mg", 0.8927, 0.065, 0.3733], ["O", 0.2559, 0.5614, 0.7064], ["O", 0.9055, 0.1592, 0.7289], ["Sc", 0.5076, 0.7915, 0.0302], ["Mg", 0.224, 0.7644, 0.3614], ["O", 0.3187, 0.0169, 0.7471], ["Mg", 0.1624, 0.3675, 0.977], ["O", 0.7634, 0.3955, 0.2708], ["Mg", 0.2073, 0.4271, 0.3461], ["O", 0.1779, 0.7031, 0.0381], ["O", 0.1373, 0.2892, 0.6501], ["O", 0.9451, 0.6509, 0.6277], ["Sc", 0.3826, 0.8376, 0.7827], ["O", 0.231, 0.258, 0.855], ["O", 0.9497, 0.8086, 0.9857], ["Sc", 0.5798, 0.2356, 0.0243], ["O", 0.3677, 0.1156, 0.2317], ["Sc", 0.1053, 0.6778, 0.7032], ["O", 0.8895, 0.0769, 0.9848], ["O", 0.2119, 0.7984, 0.8062], ["Sc", 0.9091, 0.0136, 0.6156], ["Mg", 0.5023, 0.6905, 0.2649], ["O", 0.1114, 0.0366, 0.8783], ["O", 0.8581, 0.6894, 0.1787], ["O", 0.0635, 0.4998, 0.082], ["O", 0.9121, 0.3503, 0.521], ["O", 0.6488, 0.7759, 0.3695], ["Mg", 0.7662, 0.6493, 0.3333], ["Sc", 0.2986, 0.1047, 0.9088], ["O", 0.6197, 0.6464, 0.0281], ["Sc", 0.5784, 0.6907, 0.7819], ["Sc", 0.6401, 0.998, 0.7977], ["Mg", 0.1582, 0.9459, 0.7334], ["Mg", 0.2665, 0.3821, 0.7162], ["Sc", 0.8307, 0.7757, 0.6889], ["Mg", 0.2521, 0.6198, 0.8755], ["Mg", 0.936, 0.948, 0.8719], ["Sc", 0.0734, 0.2141, 0.7838], ["O", 0.7761, 0.0794, 0.5137], ["O", 0.993, 0.3044, 0.9117], ["Sc", 0.6425, 0.4253, 0.4108], ["O", 0.6807, 0.8722, 0.0637], ["Mg", 0.2798, 0.0997, 0.3807], ["O", 0.417, 0.1899, 0.0022], ["O", 0.5608, 0.0609, 0.6658], ["Mg", 0.7468, 0.5064, 0.8451], ["Mg", 0.6064, 0.1266, 0.5169], ["O", 0.6637, 0.7784, 0.6235], ["O", 0.4156, 0.1535, 0.4818], ["O", 0.8304, 0.5445, 0.9948], ["O", 0.0963, 0.9556, 0.1198], ["Mg", 0.7022, 0.9034, 0.4865], ["Mg", 0.4668, 0.4511, 0.2157], ["O", 0.42, 0.3082, 0.673], ["Mg", 0.0672, 0.2439, 0.5075], ["Mg", 0.4073, 0.1341, 0.6535], ["O", 0.6694, 0.127, 0.9158], ["O", 0.7228, 0.5639, 0.4909], ["O", 0.0197, 0.0761, 0.5013], ["O", 0.6433, 0.142, 0.1642], ["Sc", 0.6987, 0.4922, 0.1206], ["O", 0.6096, 0.5551, 0.2725], ["Sc", 0.2549, 0.5606, 0.1237], ["O", 0.2824, 0.4478, 0.4935], ["Mg", 0.0491, 0.1012, 0.0385], ["Mg", 0.4503, 0.8886, 0.3802], ["O", 0.3038, 0.4017, 0.2036], ["Sc", 0.8248, 0.2249, 0.8828], ["Sc", 0.9563, 0.8575, 0.1785], ["O", 0.6432, 0.2982, 0.5415], ["O", 0.757, 0.6846, 0.8232], ["Mg", 0.9286, 0.411, 0.0259], ["O", 0.8663, 0.8586, 0.5175], ["Mg", 0.3337, 0.9593, 0.1772], ["Mg", 0.6556, 0.9067, 0.2437], ["O", 0.511, 0.3275, 0.3341], ["Mg", 0.7461, 0.0306, 0.0631], ["O", 0.0488, 0.7862, 0.3084], ["Mg", 0.8829, 0.5195, 0.5417], ["O", 0.4446, 0.7259, 0.6576], ["O", 0.4183, 0.694, 0.8964], ["O", 0.1703, 0.7192, 0.5278], ["O", 0.2875, 0.9254, 0.3466], ["Mg", 0.9033, 0.3595, 0.3553], ["O", 0.3266, 0.9349, 0.0005], ["O", 0.5451, 0.8641, 0.8578], ["Mg", 0.3176, 0.2446, 0.1391], ["O", 0.4184, 0.6155, 0.1371], ["O", 0.1828, 0.2411, 0.3782], ["O", 0.5843, 0.004, 0.3853], ["O", 0.1951, 0.6038, 0.2895], ["Sc", 0.0239, 0.5885, 0.2505], ["O", 0.5046, 0.5027, 0.5322], ["O", 0.9228, 0.2038, 0.2763], ["O", 0.2971, 0.4808, 0.9644], ["Mg", 0.7801, 0.2419, 0.1935], ["O", 0.5743, 0.5173, 0.8093], ["O", 0.7983, 0.9378, 0.7654], ["Mg", 0.471, 0.5334, 0.9676], ["O", 0.044, 0.4179, 0.296], ["Sc", 0.9964, 0.7488, 0.4728], ["O", 0.0058, 0.8765, 0.7106], ["Mg", 0.5182, 0.15, 0.2964], ["O", 0.749, 0.3494, 0.7667], ["Sc", 0.7774, 0.7265, 0.0087], ["Mg", 0.577, 0.3899, 0.6868], ["O", 0.4173, 0.7159, 0.4163], ["O", 0.8292, 0.9634, 0.2408], ["O", 0.1531, 0.2253, 0.0901], ["O", 0.7775, 0.3189, 0.0389]]}, "structure_after_r2scan": {"lattice_angstrom": [[11.595, -0.113, -0.11], [-0.113, 10.806, -0.136], [-0.11, -0.136, 11.541]], "sites_fractional": [["Sc", 0.1407, 0.8661, 0.0004], ["Mg", 0.7841, 0.2544, 0.6125], ["Sc", 0.344, 0.6428, 0.5877], ["Mg", 0.0265, 0.6123, 0.9921], ["Sc", 0.4397, 0.3348, 0.5052], ["O", 0.9372, 0.6238, 0.4138], ["O", 0.4983, 0.865, 0.1714], ["O", 0.0955, 0.5299, 0.8585], ["Sc", 0.5999, 0.6729, 0.5151], ["Mg", 0.1196, 0.3088, 0.2079], ["O", 0.5341, 0.3757, 0.0982], ["Mg", 0.8361, 0.1288, 0.3937], ["O", 0.2705, 0.5616, 0.7243], ["O", 0.907, 0.171, 0.7156], ["Sc", 0.548, 0.7739, 0.0344], ["Mg", 0.2243, 0.7868, 0.3844], ["O", 0.3023, 0.0175, 0.76], ["Mg", 0.1563, 0.382, 0.9532], ["O", 0.7383, 0.2341, 0.2935], ["Mg", 0.2143, 0.4395, 0.3764], ["O", 0.1785, 0.695, 0.0481], ["O", 0.0883, 0.3787, 0.609], ["O", 0.9477, 0.6345, 0.6494], ["Sc", 0.3734, 0.8597, 0.8405], ["O", 0.1964, 0.2717, 0.8059], ["O", 0.9589, 0.7793, 0.9436], ["Sc", 0.5693, 0.222, 0.9848], ["O", 0.3953, 0.1479, 0.2117], ["Sc", 0.1129, 0.6405, 0.7217], ["O", 0.8563, 0.0738, 0.9837], ["O", 0.2011, 0.7813, 0.8275], ["Sc", 0.9051, 0.0139, 0.6083], ["Mg", 0.4898, 0.7384, 0.2879], ["O", 0.0914, 0.0169, 0.8908], ["O", 0.9005, 0.7128, 0.1865], ["O", 0.0714, 0.4792, 0.1077], ["O", 0.8605, 0.3325, 0.4735], ["O", 0.6543, 0.7571, 0.3552], ["Mg", 0.7875, 0.6475, 0.3333], ["Sc", 0.2547, 0.1235, 0.9085], ["O", 0.64, 0.6216, 0.0579], ["Sc", 0.553, 0.6607, 0.7764], ["Sc", 0.6256, 0.9523, 0.7323], ["Mg", 0.1521, 0.9315, 0.7464], ["Mg", 0.2632, 0.3879, 0.6803], ["Sc", 0.8237, 0.7606, 0.7035], ["Mg", 0.2645, 0.615, 0.8973], ["Mg", 0.9321, 0.9465, 0.8795], ["Sc", 0.0369, 0.2972, 0.7496], ["O", 0.7495, 0.0785, 0.5376], ["O", 0.9786, 0.2962, 0.9139], ["Sc", 0.6909, 0.3834, 0.4076], ["O", 0.7111, 0.8574, 0.0661], ["Mg", 0.2956, 0.1241, 0.3492], ["O", 0.4056, 0.1986, 0.9578], ["O", 0.5161, 0.0053, 0.6132], ["Mg", 0.7492, 0.4976, 0.8591], ["Mg", 0.5881, 0.1212, 0.5078], ["O", 0.6521, 0.7776, 0.6497], ["O", 0.4036, 0.151, 0.4829], ["O", 0.8495, 0.5303, 0.0036], ["O", 0.0553, 0.9657, 0.1218], ["Mg", 0.7234, 0.9141, 0.4306], ["Mg", 0.4528, 0.4442, 0.2356], ["O", 0.4175, 0.3023, 0.6766], ["Mg", 0.0519, 0.2709, 0.4686], ["Mg", 0.3939, 0.122, 0.6586], ["O", 0.6502, 0.1258, 0.8494], ["O", 0.7252, 0.5516, 0.4823], ["O", 0.9799, 0.1045, 0.4834], ["O", 0.6303, 0.0994, 0.1053], ["Sc", 0.6982, 0.4614, 0.1048], ["O", 0.7723, 0.4789, 0.2591], ["Sc", 0.2602, 0.5678, 0.145], ["O", 0.3197, 0.4625, 0.5067], ["Mg", 0.0249, 0.1263, 0.0374], ["Mg", 0.4426, 0.9407, 0.4506], ["O", 0.2894, 0.3987, 0.2218], ["Sc", 0.8137, 0.2155, 0.8642], ["Sc", 0.9567, 0.8889, 0.2363], ["O", 0.6211, 0.2974, 0.5532], ["O", 0.7382, 0.675, 0.8344], ["Mg", 0.9305, 0.382, 0.0494], ["O", 0.8449, 0.8435, 0.5282], ["Mg", 0.3672, 0.9742, 0.1659], ["Mg", 0.6529, 0.9427, 0.2121], ["O", 0.5283, 0.3538, 0.3508], ["Mg", 0.6947, 0.9947, 0.9652], ["O", 0.0595, 0.8197, 0.3547], ["Mg", 0.8966, 0.508, 0.5323], ["O", 0.4231, 0.7653, 0.704], ["O", 0.4313, 0.6845, 0.9222], ["O", 0.1815, 0.7233, 0.5554], ["O", 0.3117, 0.9358, 0.3356], ["Mg", 0.8917, 0.3532, 0.2959], ["O", 0.301, 0.9495, 0.0013], ["O", 0.5565, 0.8871, 0.8805], ["Mg", 0.339, 0.2719, 0.1022], ["O", 0.4322, 0.6094, 0.1802], ["O", 0.1796, 0.2448, 0.3647], ["O", 0.5833, 0.0165, 0.3649], ["O", 0.2011, 0.6202, 0.3065], ["Sc", 0.0318, 0.6021, 0.273], ["O", 0.5232, 0.5529, 0.6257], ["O", 0.9498, 0.2477, 0.1659], ["O", 0.306, 0.4693, 0.9934], ["Mg", 0.7935, 0.166, 0.1348], ["O", 0.5745, 0.4812, 0.8558], ["O", 0.7992, 0.9342, 0.7713], ["Mg", 0.473, 0.5134, 0.99], ["O", 0.0424, 0.4233, 0.3356], ["Sc", 0.0049, 0.7666, 0.5125], ["O", 0.0114, 0.8813, 0.6747], ["Mg", 0.559, 0.1754, 0.2584], ["O", 0.7585, 0.3578, 0.7523], ["Sc", 0.8076, 0.7151, 0.0183], ["Mg", 0.5746, 0.3867, 0.7081], ["O", 0.4369, 0.7421, 0.4514], ["O", 0.8132, 0.9796, 0.2887], ["O", 0.1767, 0.225, 0.0519], ["O", 0.7503, 0.3065, 0.0148]]}, "run_times": ["r²SCAN and HSE06 on the channel's crystal in our DFT code (4 atoms): 11 s on 16 vCPUs (Intel Xeon).", "melt, quench and vibrations of the glass with PET-MAD, 6 runs (121 atoms): 1,260 to 1,463 s each on 4 vCPUs (Intel Xeon).", "r²SCAN relaxation of the glass in our DFT code, 6 runs (121 atoms): 121 to 938 s each on 16 vCPUs (AMD EPYC).", "levels of the glass in our DFT code, once with HSE06 and twice with dielectric-dependent PBE0, 6 runs (121 atoms): 305 to 726 s each on 16 vCPUs (AMD EPYC, Intel Xeon).", "melt and quench of the insulator on the channel with PET-MAD, 10 runs (298 atoms): 990 to 1,847 s each on 16 vCPUs (AMD EPYC, Intel Xeon).", "r²SCAN relaxation of the stack in our DFT code, 10 runs (388 atoms): 405 to 812 s each on 16 vCPUs (AMD EPYC, Intel Xeon)."]}